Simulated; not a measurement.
{"formula": "NaMgF3", "space_group": "Pnma", "property": "relaxed structure and ground state", "method": {"name": "vdW-DF-cx", "program": "VASP 6.6.1", "in_general": "The crystal is relaxed with density functional theory in VASP, a plane-wave PAW code, using vdW-DF-cx, a nonlocal van der Waals functional, with spin. DFT starts from a learned potential's guess (PET-MAD or PET-OMat) where that lies near the starting structure, and from the starting structure too where the guess goes far. A few collinear magnetic orders are tried wherever a moment survives, and the relaxation keeps the starting symmetry unless such an order lowers it. All this is at 0 K, for perfectly ordered crystals, without zero-point energy, spin–orbit coupling or a Hubbard U. VASP gives the energies, forces and stresses, and our own optimiser moves the atoms and the cell, with the stress corrected for the finite cutoff."}, "values": {"volume_Å3_per_atom": 11.56, "density_g_per_cm3": 3.0, "formation_energy_eV_per_atom": -3.313, "band_gap_eV": 7.05, "least_direct_gap_eV": 7.05, "magnetic_order": "none"}, "structure": {"cell": {"a": 5.543, "b": 7.728, "c": 5.397}, "sites": [["Na", "4c", 0.0481, 0.25, 0.488], ["Mg", "4a", 0, 0, 0], ["F", "4c", 0.471, 0.25, 0.5906], ["F", "8d", 0.2047, 0.5474, 0.7021]], "relaxed_in": "vdW-DF-cx", "starting_structure": "a measured one from the Crystallography Open Database", "before_relaxation": {"space_group": "Pnma", "cell": {"a": 5.489, "b": 7.669, "c": 5.362}, "sites": [["Na", "4c", 0.044, 0.25, 0.4906], ["Mg", "4a", 0, 0, 0], ["F", "4c", 0.4727, 0.25, 0.5863], ["F", "8d", 0.2041, 0.547, 0.703]]}}, "measured": ["Measured at 300 K: a = 5.489 Å, b = 7.669 Å and c = 5.362 Å (Mitchell et al., Physics and Chemistry of Minerals, 2007; COD 9010943). The relaxed volume is 2.4% larger. In the measured cell, the relaxed fractional coordinates put every atom within 0.03 Å of its measured place."], "notes_on_the_results": {"notes": ["Relaxed NaMgF₃: space group Pnma, 20 atoms in the primitive cell, 11.56 Å³ per atom, 3.00 g/cm³", "Neighbours: Na has 8 F at 2.31 to 2.71 Å [2 more F at 3.15 to 3.25 Å]. Mg has 6 F at 2.00 Å [MgF₆ octahedron]. F1 has 2 Mg at 2.00 Å (150° apart) and 2 Na at 2.31 and 2.41 Å. F2 has 2 Mg at 2.00 Å (150° apart) and 3 Na (1 at 2.34, 1 at 2.59 and 1 at 2.71 Å). The shortest Na–Mg distance is 3.16 Å, Na–Na 3.78 Å and Mg–Mg 3.86 Å.", "Formation energy: −3.313 eV per atom, from bcc Na (space group Im-3m), hcp Mg (space group P6_3/mmc) and F₂ molecules.", "Magnetism: no moments survive from a start with parallel spins.", "Band gap (vdW-DF-cx): 7.05 eV, direct, at Γ."]}, "run_times": {"this_calculation": ["The learned potential PET-MAD, first guess at the structure, which DFT may not use (20 atoms): 10 s on 4 vCPUs (AMD EPYC).", "VASP, vdW-DF-cx single point, 2 runs (20 atoms): 35 s (24 k-points, spin-polarised, light settings) and 81 s (96 k-points) on 32 vCPUs (AMD EPYC).", "The learned potential PET-OMat, finite-difference Hessian to precondition DFT's relaxation (20 atoms): 10 s on 4 vCPUs (AMD EPYC).", "VASP, vdW-DF-cx relaxation (20 atoms, 24 k-points, 3 steps): 2.5 min on 32 vCPUs (AMD EPYC).", "VASP, vdW-DF-cx single point with band energies (20 atoms, 36 k-points, bands at 77 k-points): 2.6 min on 32 vCPUs (AMD EPYC).", "Together these used 3.7 vCPU-hours."]}}